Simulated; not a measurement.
{"formula": "TiPd2Au3", "space_group": "P2_1/m", "property": "orbital make-up of the electronic states", "method": {"name": "r²SCAN, with Löwdin's projections of the states", "program": "our DFT code", "known_error": "In our tests on 61 crystals, our DFT code and VASP agreed within 0.05 eV on a centre and 1 point on a share nine times in ten, but another choice of orbitals often changes a share by 10 to 60% of itself, and typically moves a centre by 0.1 eV, or by 0.3 for an early metal's d and 0.7 for a metal's p."}, "notes": ["Our DFT code projects the states on free atoms' orbitals, made orthogonal by Löwdin's method, and our own script averages over energy, so counts and shares are approximate.", "A shell's centre is the mean energy of the middle 80% of its filled states, over all its element's atoms, and its marks are the means around their 10% and 90% points. Its count includes its share of the bonds, so a formally empty shell has one too.", "Energies are from the Fermi level, and states are counted down to −12 eV, or −17 for Ti 3d. A shell may have gaps between its marks, so its centre is a mean and needn't be a level. Weight in a distant band can pull a mark far out, and the centre too.", "Densities of states are of both spins, and are converged to about 5%, except beside narrow peaks and in dips. Those at the Fermi level are averaged over about 0.1 eV, so beside a steep edge they take in its tail.", "The rest of the states lies in shells that aren't named, such as most elements' outer s, or in no orbital, as between the atoms. Most metals' empty p shells aren't projected on, so their neighbours' counts and shares take in part of that weight.", "These states are calculated without spin–orbit coupling, which would split Au 5d."], "structure": {"cell": {"a": 5.751, "b": 3.896, "c": 8.656, "beta": 91.39}, "sites": [["Ti", "2e", 0.1234, 0.25, 0.2462], ["Pd", "2e", 0.1114, 0.25, 0.9128], ["Pd", "2e", 0.6349, 0.25, 0.5957], ["Au", "2e", 0.1229, 0.25, 0.5823], ["Au", "2e", 0.6274, 0.25, 0.2537], ["Au", "2e", 0.63, 0.25, 0.9131]], "relaxed_in": "r²SCAN", "starting_structure": "a calculated one from the Alexandria database"}, "values": {"filled_shells": {"Ti 3d": {"electrons_per_atom": 2.7, "centre_eV": -2.51, "lower_mark_eV": -5.9, "upper_mark_eV": -0.2}, "Pd 4d": {"electrons_per_atom": 9.3, "centre_eV": -3.01, "lower_mark_eV": -5.5, "upper_mark_eV": -1.6}, "Au 5d": {"electrons_per_atom": 9.7, "centre_eV": -4.87, "lower_mark_eV": -6.5, "upper_mark_eV": -2.5}}, "states_at_the_fermi_level_per_eV_per_atom": 0.45, "mean_states_per_eV_per_atom_in_ranges_from_the_fermi_level": {"−1.5 to 0 eV": 0.49, "−0.3 to 0 eV": 0.45, "0 to 0.3 eV": 0.52, "0 to 1.5 eV": 0.89}, "shares_at_the_fermi_level_percent": {"Ti 3d": 47, "Pd 4d": 15, "Au 5d": 10, "the rest": 27}, "states_at_the_fermi_level_per_eV_per_atom_of_its_element": {"Ti 3d": 1.29, "Pd 4d": 0.21, "Au 5d": 0.09}}, "ground_state": {"method": "r²SCAN", "program": "our DFT code", "energy_above_hull_meV_per_atom": 26, "magnetic_order": "none"}, "notes_on_the_results": {"notes": ["Within 1.5 eV of the Fermi level the density of states, per eV and atom and averaged over about 0.1 eV, is highest (1.21) at +0.65 eV. It stays above half of that from +0.23 to +1.48 eV. Within 1.5 eV of the Fermi level it is lowest (0.40) at −0.75 eV."]}, "run_times": {"this_property": ["Our DFT code, r²SCAN single point with density of states (12 atoms, 216 k-points, 1,632-point k-mesh for the density of states): 96 s on 16 vCPUs (Intel Xeon)."]}}